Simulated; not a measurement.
{"formula": "SrLaIrO6", "space_group": "P-31c", "property": "relaxed structure and formation energy", "method": {"name": "r²SCAN", "program": "Our DFT code, and our DFT code for spin–orbit coupling, in r²SCAN's locally collinear form", "known_error": "On oxides and halides in our tests, it missed measured formation enthalpies by 0.07 eV per atom and volumes by 1% on average. Its competing phases and elements may have used any of our builds. Put on one zero, their energies agreed within 0.13 meV per atom in nine of ten, but about one magnetic run in fifty ended in another state."}, "notes": ["A learned potential took the relaxation's first steps, and DFT finished it. No distortion of lower symmetry was looked for, except any that an order of spins or orbitals brings, so the crystal may be unstable against one.", "The values with spin–orbit coupling rest on a further run, with no atom moved and the spins started along c. All the others leave it out. In our tests on six compounds, our DFT code and VASP differed by 0.01 eV per atom on average in the coupling's effect on the formation energy.", "The hull is built from a list of measured and predicted phases of these elements, in the same method. Most of those were relaxed by a learned potential and then loosely by DFT, which in a few left the potential's cell as it was.", "In our tests the cohesive energies of 22 transition metals missed by 0.4 eV per atom on average, and a compound carries its elements' errors in proportion.", "The states at the Fermi level are averaged over about 0.1 eV.", "The formation energy is relative to fcc Sr (ferromagnetic in r²SCAN, unlike the real metal; the moments lower that metal by about 8 meV per Sr atom), double hcp La, fcc Ir and O₂ molecules.", "Our list of phases has no other structure of this formula, so none was compared.", "Without a U, r²SCAN can turn an insulating oxide or halide with moments into a metal.", "The magnetic orders were compared without spin–orbit coupling, which is strong on Ir, and can change which is lowest.", "r²SCAN can give a metal moments that are too large, or that the real one lacks, and can choose the wrong order."], "structure": {"cell": {"a": 5.804, "c": 9.587}, "sites": [["Sr", "2b", 0, 0, 0], ["La", "2c", "1/3", "2/3", 0.25], ["Ir", "2d", "2/3", "1/3", 0.25], ["O", "12i", 0.0625, 0.3958, 0.6387]], "relaxed_in": "r²SCAN", "before_relaxation": {"source": "a calculated one from the Alexandria database", "space_group": "P-31c", "cell": {"a": 5.815, "c": 9.93}, "sites": [["Sr", "2b", 0, 0, 0], ["La", "2c", "1/3", "2/3", 0.25], ["Ir", "2d", "2/3", "1/3", 0.25], ["O", "12i", 0.0585, 0.3927, 0.6408]]}}, "values": {"formation_energy_eV_per_atom": -2.033, "energy_above_hull_meV_per_atom": 125, "cohesive_energy_eV_per_atom": 5.35, "band_gap_eV": 0.0, "states_at_fermi_level_per_eV_per_atom": 0.47, "unenhanced_sommerfeld_coefficient_mJ_per_K2_per_mol_of_atoms": 1.1, "density_g_per_cm3": 6.11, "volume_Å3_per_atom": 15.54, "magnetic_order": "ferromagnetic", "kind_of_order_is_decided_in_this_method": true, "net_moment_μB_per_formula_unit": 2.0, "formation_energy_with_spin_orbit_eV_per_atom": -2.044, "band_gap_with_spin_orbit_eV": 0.0, "states_at_fermi_level_with_spin_orbit_per_eV_per_atom": 0.54, "dimensions_of_bonding": 3, "is_polar": false, "nearest_neighbours_Å": {"Ir–O": 1.9, "La–O": 2.39, "Sr–O": 2.52}, "neighbours": {"Sr": "6 O at 2.52 Å [SrO₆ octahedron, angles 85 to 95°]", "La": "6 O at 2.39 Å", "Ir": "6 O at 1.90 Å [IrO₆ octahedron]", "O": "1 Ir at 1.90 Å, 1 La at 2.39 Å and 1 Sr at 2.52 Å"}, "shortest_distances_of_other_pairs_Å": {"La–Ir": 3.35}, "lowest_mixture_of_other_formulas": [{"formula": "La2IrO6", "space_group": "P2_1/c", "share_of_atoms": 0.5, "formation_energy_eV_per_atom": -2.475, "structure_is_from": "Alexandria"}, {"formula": "Sr7Ir4O19", "space_group": "C2/m", "share_of_atoms": 0.312, "formation_energy_eV_per_atom": -1.987, "structure_is_by_analogy": true}, {"formula": "Sr11Ir4O24", "space_group": "I4_1/a", "share_of_atoms": 0.135, "formation_energy_eV_per_atom": -2.206, "structure_is_by_analogy": true}, {"formula": "O2", "space_group": "C2/m", "share_of_atoms": 0.052, "formation_energy_eV_per_atom": -0.028, "structure_is_from": "the Materials Project"}], "energy_above_that_mixture_meV_per_atom": 125}, "notes_on_the_results": {"notes": ["Through its 6 O, Sr shares corners with 6 La and 6 Ir. Through its 6 O, La shares edges with 3 Ir, and corners with 6 Sr. Through its 6 O, Ir shares edges with 3 La, and corners with 6 Sr.", "With spin–orbit coupling, Ir's spin density can point many ways within each atom, and r²SCAN has no unique form for that. The run with it takes the locally collinear form, which follows the spin's direction at each point. The gap and Ir's spin can depend strongly on that choice, and on the code. The projected form, which is our DFT code's default and takes only the spin along one axis, tends to give narrower gaps, and the multicollinear form wider ones. None is known to be the most accurate. We haven't tested this form's energies or densities of states against another code."]}, "run_times": {"relaxation_and_ground_state": ["The learned potential PET-MAD, first guess at the structure, which DFT may not use (18 atoms): 17 s on 4 vCPUs (AMD EPYC).", "Our DFT code, r²SCAN single point, 3 runs (18 atoms): from 14 s (48 k-points, spin-polarised) to 17 s (75 k-points, spin-polarised, light settings) on 4 vCPUs (AMD EPYC), summing to 47 s.", "Our DFT code, r²SCAN single point, 10 runs (spin-polarised): from 9 s (18 atoms, 75 k-points, light settings) to 34 s (36 atoms, 192 k-points) on 16 vCPUs (AMD EPYC), summing to 3.0 min.", "Our DFT code, r²SCAN relaxation, 3 runs (18 atoms, spin-polarised): from 19 s (196 k-points, 6 steps) to 34 s (128 k-points, 7 steps) on 16 vCPUs (AMD EPYC), summing to 85 s.", "Our DFT code, r²SCAN single point with band energies, 2 runs (18 atoms, 320 k-points, spin-polarised): 26 s (bands at 5 k-points) and 58 s (bands at 222 k-points) on 16 vCPUs (AMD EPYC).", "Our DFT code, r²SCAN single point (18 atoms, 75 k-points, with the density of states on a finer mesh, spin-polarised): 47 s on 16 vCPUs (Intel Xeon).", "Our DFT code, r²SCAN+SOC single point (18 atoms, 75 k-points, with the density of states on a finer mesh): 6.6 min on 16 vCPUs (Intel Xeon).", "Together these used 3.6 vCPU-hours."]}}